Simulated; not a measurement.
{"formula": "LaNi12B6", "space_group": "Cmc2_1", "property": "relaxed structure and ground state", "method": {"name": "optB86b-vdW", "program": "VASP 6.6.1", "in_general": "The crystal is relaxed with density functional theory in VASP, a plane-wave PAW code, using optB86b-vdW, a nonlocal van der Waals functional, with spin. DFT starts from a learned potential's guess (PET-MAD or PET-OMat) where that lies near the starting structure, and from the starting structure too where the guess goes far. A few collinear magnetic orders are tried wherever a moment survives, and the relaxation keeps the starting symmetry unless such an order lowers it. All this is at 0 K, for perfectly ordered crystals, without zero-point energy, spin–orbit coupling or a Hubbard U. VASP gives the energies, forces and stresses, and our own optimiser moves the atoms and the cell, with the stress corrected for the finite cutoff."}, "values": {"volume_Å3_per_atom": 10.25, "density_g_per_cm3": 7.74, "formation_energy_eV_per_atom": -0.409, "band_gap_eV": 0.0, "magnetic_order": "none"}, "structure": {"cell": {"a": 9.569, "b": 7.377, "c": 11.036}, "sites": [["La", "4a", 0, 0.1677, -0.0002], ["Ni", "4a", 0, 0.2218, 0.4002], ["Ni", "4a", 0, 0.4313, 0.5837], ["Ni", "8b", 0.1331, 0.0125, 0.2443], ["Ni", "8b", 0.1326, 0.328, 0.7646], ["Ni", "8b", 0.1321, 0.3415, 0.2249], ["Ni", "8b", 0.1819, 0.1885, 0.5627], ["Ni", "8b", 0.1906, 0.4657, 0.4327], ["B", "4a", 0, 0.1646, 0.6667], ["B", "4a", 0, 0.4854, 0.3387], ["B", "8b", 0.2061, 0.1922, 0.3782], ["B", "8b", 0.2137, 0.4632, 0.614]], "relaxed_in": "optB86b-vdW", "starting_structure": "a measured one from the Crystallography Open Database", "before_relaxation": {"space_group": "Cmc2_1", "cell": {"a": 9.598, "b": 7.414, "c": 11.075}, "sites": [["La", "4a", 0, 0.1672, 0], ["Ni", "4a", 0, 0.2219, 0.3993], ["Ni", "4a", 0, 0.4324, 0.5837], ["Ni", "8b", 0.1322, 0.0126, 0.2455], ["Ni", "8b", 0.1316, 0.3267, 0.7647], ["Ni", "8b", 0.133, 0.3425, 0.225], ["Ni", "8b", 0.182, 0.1872, 0.5621], ["Ni", "8b", 0.1919, 0.4661, 0.4317], ["B", "4a", 0, 0.167, 0.667], ["B", "4a", 0, 0.486, 0.34], ["B", "8b", 0.205, 0.197, 0.376], ["B", "8b", 0.216, 0.457, 0.614]]}}, "measured": ["Measured at an unlisted temperature: a = 9.598 Å, b = 7.414 Å and c = 11.075 Å (Izvestiya Akademii Nauk SSSR, Neorganicheskie Materialy 26, 2220, 1990; COD 1511616). The relaxed volume is 1.1% smaller. In the measured cell, the relaxed fractional coordinates put every atom within 0.06 Å of its measured place."], "notes_on_the_results": {"notes": ["Relaxed LaNi₁₂B₆: space group Cmc2_1, 38 atoms in the primitive cell, 10.25 Å³ per atom, 7.74 g/cm³", "Neighbours: La has 6 B at 3.07 to 3.28 Å and 18 Ni at 3.07 to 3.37 Å [5 more B at 3.57 to 3.68 Å]. Ni1 has 3 B (2 at 2.00 and 1 at 2.06 Å), 9 Ni at 2.47 to 2.64 Å and 1 La at 3.08 Å. Ni2 has 3 B (2 at 2.09 and 1 at 2.17 Å), 9 Ni at 2.48 to 2.61 Å and 1 La at 3.10 Å [1 more B at 2.73 Å]. Ni3 has 3 B (1 at 2.02, 1 at 2.06 and 1 at 2.10 Å), 8 Ni at 2.44 to 2.70 Å and 2 La at 3.20 and 3.37 Å. Ni4 has 4 B at 1.99 to 2.09 Å, 8 Ni at 2.46 to 2.61 Å and 1 La at 3.12 Å. Ni5 has 3 B (1 at 2.05, 1 at 2.07 and 1 at 2.14 Å), 9 Ni at 2.44 to 2.61 Å and 1 La at 3.07 Å. Ni6 and Ni7 have 4 B at 2.01 to 2.13 Å, 7 Ni at 2.46 to 2.70 Å and 2 La at 3.21 to 3.34 Å [more Ni from 3.32 Å]. B1, B2, B3 and B4 have 7 Ni at 1.99 to 2.17 Å and 1 La at 3.07 to 3.28 Å.", "Formation energy: −0.409 eV per atom, from double hcp La (space group P6_3/mmc), ferromagnetic fcc Ni (space group Fm-3m) and α-rhombohedral B (space group R-3m).", "Magnetism: no moments. No lower state came from starting with parallel or opposed spins.", "Band gap (optB86b-vdW): none, so it is a metal. The density of states at the Fermi level, averaged over about 0.1 eV, is 0.45 per eV per atom."]}, "run_times": {"this_calculation": ["The learned potential PET-OMat, first guess at the structure, which DFT may not use (38 atoms): 15 s on 4 vCPUs (AMD EPYC).", "VASP, optB86b-vdW single point, 13 runs: from 8.7 min (38 atoms, 16 k-points, spin-polarised, light settings) to 1.7 h (76 atoms, 36 k-points, spin-polarised, light settings) on 32 vCPUs, summing to 6.6 h.", "The learned potential PET-OMat, finite-difference Hessian to precondition DFT's relaxation (38 atoms): 21 s on 4 vCPUs (AMD EPYC).", "VASP, optB86b-vdW relaxation (38 atoms, 48 k-points, 6 steps): 38 min on 32 vCPUs (AMD EPYC).", "VASP, optB86b-vdW single point with band energies (38 atoms, 144 k-points, bands at 70 k-points): 59 min on 32 vCPUs (AMD EPYC).", "Together these used 262 vCPU-hours."]}}